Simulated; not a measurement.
{"formula": "Fe3ZnB2", "space_group": "C2/m", "property": "altermagnetism and spin splitting", "method": {"name": "r²SCAN", "program": "dft", "known_error": "Its classing of a given order agreed with a second analysis for all 137 antiferromagnets in our tests, so it is as sure as the calculated order and structure."}, "notes": ["In the calculated order, spins are parallel out to 2.90 Å, and opposed in all of the Fe1–Fe1 pairs at 3.65 Å and in none of the Fe1–Fe2 pairs at 3.94 Å. An element's sites are numbered as they come in the structure. The real crystal's pattern can be another.", "The remaining notes are on the crystal's structure and ground state.", "r²SCAN puts the magnetic metals Cr, Fe and Co too low in energy beside many of their compounds, so one that has been made can seem unstable, most of all where that element is among its competing phases.", "r²SCAN can give a metal moments that are too large, or that the real one lacks, and can choose the wrong order."], "caution": "The crystal's structure or ground state is in some doubt; see the notes after the results.", "values": {"is_altermagnet": false, "largest_spin_moment_within_a_sphere_μB": 2.26}, "structure": {"cell": {"a": 9.524, "b": 2.901, "c": 8.493, "beta": 99.87}, "sites": [["Fe", "4i", 0.0081, 0, 0.2867], ["Fe", "4i", 0.1412, 0, 0.0089], ["Fe", "4i", 0.2826, 0, 0.751], ["Zn", "4i", 0.3623, 0, 0.4707], ["B", "4i", 0.3501, 0, 0.1862], ["B", "4i", 0.4879, 0, 0.8926]], "relaxed_in": "r²SCAN", "starting_structure": "a calculated one, made by putting other elements into a structure from the Materials Project or the Crystallography Open Database and relaxing it with the learned potential PET-OMat"}, "ground_state": {"method": "r²SCAN", "program": "dft", "energy_above_hull_meV_per_atom": 42, "magnetic_order": "antiferromagnetic", "kind_of_order_is_decided_in_this_method": false}, "notes_on_the_results": {"notes": ["It isn't an altermagnet, since a translation takes one spin's atoms to the other's, which makes the two spins' bands the same at every k-point. None of the orders that were searched is one.", "The remaining notes are on the crystal's structure and ground state.", "The magnetic order is undecided, since the lowest states are too close to rank with confidence."]}}